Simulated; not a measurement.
{"formula": "NiSnO3", "space_group": "R-3", "property": "band gap and magnetic moments under pressure", "method": {"name": "r²SCAN+U (U = 2.4 eV on Ni), from cells of slightly less and more volume with the shape and atoms relaxed, at 0 K", "program": "dft", "known_error": "In our tests of r²SCAN on nine mostly stiff crystals without moments, the gap's dE/d ln V was on average 1.0 eV from the measured one and its dE/dP 7 meV per GPa, though a soft crystal's error per GPa can be many times that, and those tests say nothing of a magnet's slopes."}, "notes": ["The slopes leave out spin–orbit coupling, which can change them.", "The remaining notes are on the crystal's structure and ground state.", "In our tests on oxides of divalent Mn or Ni, the gap in r²SCAN with a U was mostly too narrow, by up to 1.8 eV.", "r²SCAN+U can choose the wrong magnetic order, or give one to a crystal that really has none."], "caution": "The crystal's structure or ground state is in some doubt; see the notes after the results.", "structure": {"cell": {"a": 5.257, "c": 13.988}, "sites": [["Ni", "6c", 0, 0, 0.147], ["Sn", "6c", 0, 0, 0.3536], ["O", "18f", 0.0026, 0.3015, 0.251]], "relaxed_in": "r²SCAN+U (U = 2.4 eV on Ni)", "starting_structure": "a calculated one from the Materials Project"}, "values": {"gap_slope_with_pressure_meV_per_GPa": 15.4, "gap_slope_with_log_volume_eV": -2.79, "least_direct_gap_slope_with_log_volume_eV": -2.56, "log_moment_slope_with_log_volume": 0.0, "hydrostatic_bulk_modulus_GPa": 181}, "ground_state": {"method": "r²SCAN+U", "program": "dft", "energy_above_hull_meV_per_atom": 52, "band_gap_eV": 2.43, "band_gap_with_spin_orbit_eV": 2.43, "magnetic_order": "antiferromagnetic"}, "notes_on_the_results": {"notes": ["With 2% less and more volume (steps of 0.02 in ln V), and the shape and atoms relaxed, in the same magnetic order, the pressure changes by +3.78 and −3.45 GPa, which is a bulk modulus of 181 GPa. Each 1% of volume changes a by 0.27% and c by 0.46%.", "The r²SCAN+U gap changes by +54 meV when squeezed and by −58 meV when stretched, so dE/d ln V is −2.79 eV and dE/dP is 15.4 meV per GPa.", "The least direct gap changes by +49 meV when squeezed and by −53 meV when stretched, so its dE/d ln V is −2.56 eV and its dE/dP is 14.2 meV per GPa.", "The integral of the spin density's size, which is 0.40 μB per atom, changes by −0.01% when squeezed and by +0.01% when stretched, so d ln m/d ln V is 0.00.", "The remaining notes are on the crystal's structure and ground state.", "Another structure of this formula, one built by analogy with a form of PbNiO₃, in space group R3c, lies 30 meV per atom below the crystal."]}, "run_times": {"this_property": ["r²SCAN+U relaxation in a fixed cell, 5 runs (20 atoms, 196 k-points, spin-polarised): from 10 s (1 step) to 24 s (4 steps) on 16 vCPUs (AMD EPYC), summing to 91 s.", "r²SCAN+U single point with band energies, 3 runs (20 atoms, 196 k-points, bands at 28 k-points, spin-polarised): 13 to 17 s each on 16 vCPUs (AMD EPYC), summing to 44 s.", "Together these used 36 vCPU-minutes."]}}